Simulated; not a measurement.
{"formula": "CaLaAl", "space_group": "R-3m", "property": "orbital make-up of the electronic states", "method": {"name": "r²SCAN, with Löwdin's projections of the states", "program": "our DFT code", "known_error": "In our tests on 61 crystals, our DFT code and VASP agreed within 0.05 eV on a centre and 1 point on a share nine times in ten, but another choice of orbitals often changes a share by 10 to 60% of itself, and typically moves a centre by 0.1 eV, or by 0.3 for an early metal's d and 0.7 for a metal's p."}, "notes": ["Our DFT code projects the states on free atoms' orbitals, made orthogonal by Löwdin's method, and our own script averages over energy, so counts and shares are approximate.", "A shell's centre is the mean energy of the middle 80% of its filled states, over all its element's atoms, and its marks are the means around their 10% and 90% points. Its count includes its share of the bonds, so a formally empty shell has one too.", "Energies are from the Fermi level, and states are counted down to −12 eV, or −17 for La 5d and Al 3p. A shell may have gaps between its marks, so its centre is a mean and needn't be a level. Weight in a distant band can pull a mark far out, and the centre too.", "Densities of states are of both spins, and are converged to about 5%, except beside narrow peaks and in dips. Those at the Fermi level are averaged over about 0.1 eV, so beside a steep edge they take in its tail.", "The rest of the states lies in shells that aren't named, such as most elements' outer s, or in no orbital, as between the atoms. Most metals' empty p shells aren't projected on, so their neighbours' counts and shares take in part of that weight.", "The empty d shell of Ca is projected on for the shares, and not for the counts.", "The d shells of Ca and La are wide enough to take in part of the neighbours' states, so their weight in the filled states and at the Fermi level can be too high.", "The f shell of La is empty in the free atom, so its count is mixed in from other states, and its weight in the filled states and at the Fermi level depends much on the projection."], "caution": "The crystal's structure or ground state is in some doubt; see the notes after the results.", "structure": {"cell": {"a": 5.385, "c": 22.335}, "sites": [["Ca", "6c", 0, 0, 0.2036], ["La", "6c", 0, 0, 0.3735], ["Al", "6c", 0, 0, 0.0599]], "relaxed_in": "r²SCAN", "starting_structure": "a calculated one from the Alexandria database"}, "values": {"filled_shells": {"La 5d": {"electrons_per_atom": 2.5, "centre_eV": -1.48, "lower_mark_eV": -4.1, "upper_mark_eV": -0.5}, "La 4f": {"electrons_per_atom": 0.1, "centre_eV": -1.1, "lower_mark_eV": -2.9, "upper_mark_eV": -0.4}, "Al 3p": {"electrons_per_atom": 2.6, "centre_eV": -1.62, "lower_mark_eV": -3.4, "upper_mark_eV": -0.7}}, "states_at_the_fermi_level_per_eV_per_atom": 0.15, "mean_states_per_eV_per_atom_in_ranges_from_the_fermi_level": {"−1.5 to 0 eV": 0.78, "−0.3 to 0 eV": 0.28, "0 to 0.3 eV": 0.36, "0 to 1.5 eV": 1.27}, "shares_at_the_fermi_level_percent": {"La 5d": 46, "Ca 3d": 29, "Al 3p": 8, "La 4f": 2, "the rest": 15}, "states_at_the_fermi_level_per_eV_per_atom_of_its_element": {"Ca 3d": 0.13, "La 5d": 0.2, "La 4f": 0.009, "Al 3p": 0.037}}, "ground_state": {"method": "r²SCAN", "program": "our DFT code", "energy_above_hull_meV_per_atom": 56, "magnetic_order": "none"}, "notes_on_the_results": {"notes": ["Within 1.5 eV of the Fermi level the density of states, per eV and atom and averaged over about 0.1 eV, is highest (2.95) at the upper end of that range. Within 1.5 eV of the Fermi level it is lowest (0.13) at +0.05 eV.", "The remaining notes are on the crystal's structure and ground state.", "The crystal lies 56 meV per atom above another structure of this formula, one from OQMD in space group P6_3/mmc.", "The ground state's bands, in r²SCAN, touch or overlap only slightly, and that functional can close a real gap."]}, "run_times": {"this_property": ["Our DFT code, r²SCAN single point with density of states, 2 runs (6 atoms, 7×7×7 k-mesh, 15×15×15 k-mesh for the density of states): 22 to 23 s each on 16 vCPUs (Intel Xeon).", "Of these, the runs added for the analysis of the shells (methods run: r²SCAN) used 5.9 vCPU-minutes.", "Of these, the runs added for the analysis of the Fermi level (methods run: r²SCAN) used 6.1 vCPU-minutes.", "A calculation may also rest on runs that weren't added for it."]}}